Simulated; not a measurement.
{"formula": "Rb3EuF7", "space_group": "Cm", "property": "magnetic ground state among collinear orders", "method": {"name": "r²SCAN", "program": "dft", "known_error": "On compounds whose moments are Eu's in our tests, it told rightly whether a magnet has a net moment or is an antiferromagnet in 40 of 65, gave a net moment to 25 of the 51 antiferromagnets, and gave moments to all 6 that have no magnetic order. Its competing phases and elements may have used any of our builds. Put on one zero, their energies agreed within 0.13 meV per atom in nine of ten, but about one magnetic run in fifty ended in another state."}, "notes": ["The moments are spins alone, and a site's is that within a sphere whose radius is about 0.4 of its atom's shortest bond.", "A label such as F1 counts that element's sites, in the structure's order.", "r²SCAN puts Eu's filled 4f levels too high, which narrows the gap of a compound of divalent Eu or closes it, and its volume can be 5% too small. It also binds trivalent Eu too weakly, by about 0.6 eV for each Eu atom beyond its usual error, in our test against measurement.", "Beside the open 4f shell of trivalent Ce, Eu or Yb, the gap in r²SCAN usually opens at the 4f levels, and was 4 to 8 times too narrow in our tests on five oxides."], "caution": "Some of these results are doubtful; see the notes after them.", "values": {"magnetic_order": "ferromagnetic", "kind_of_order_is_decided_in_this_method": false, "net_moment_μB_per_formula_unit": 5.0, "magnetisation_T": 0.25, "site_moments_μB": {"Eu": 5.47, "F1": -0.05, "F2": -0.06, "F3": -0.07, "F4": -0.11, "F5": -0.12}, "list_of_orders": [{"order": "parallel spins", "energy_meV_per_magnetic_atom": 0}, {"order": "spins opposed in all of the Eu–Eu pairs at 6.21 Å and 1/3 at 7.37 Å", "energy_meV_per_magnetic_atom": 0.7}, {"order": "spins opposed in half of the Eu–Eu pairs at 6.21 Å and 2/3 at 7.37 Å", "energy_meV_per_magnetic_atom": 0.8}, {"order": "spins opposed in half of the Eu–Eu pairs at 6.21 Å and 1/3 at 7.37 Å", "energy_meV_per_magnetic_atom": 0.9}]}, "structure": {"cell": {"a": 9.049, "b": 8.501, "c": 7.362, "beta": 125.25}, "sites": [["Rb", "2a", 0, 0, 0], ["Rb", "4b", -0.0027, 0.2645, 0.5146], ["Eu", "2a", 0.4564, 0, -0.0174], ["F", "2a", 0.1486, 0, 0.7643], ["F", "2a", 0.3663, 0, 0.2088], ["F", "2a", 0.637, 0, 0.872], ["F", "4b", 0.1201, 0.3175, 0.2262], ["F", "4b", 0.3657, 0.2093, 0.7708]], "relaxed_in": "r²SCAN", "starting_structure": "a guess, made by putting other elements into a known structure and scaling its cell"}, "ground_state": {"method": "r²SCAN", "program": "dft", "energy_above_hull_meV_per_atom": 19}, "notes_on_the_results": {"notes": ["By their coarse meshes of k-points, the list's energies can be several meV off.", "The lowest orders that were compared lie within 1 meV per magnetic atom of each other, so in this method the crystal would order only below about 10 K, if at all, unless other pairs of spins couple more strongly.", "The crystal's relaxation moved far from the starting structure.", "Its Eu has a moment of about 6 μB, which marks it as trivalent, or nearly so. The real trivalent ion has no moment in its ground state, since its orbital moment, which is left out here, cancels its spin. r²SCAN also puts its one empty majority-spin 4f level at or just above the Fermi level, which closes any real gap or makes it far too narrow.", "The magnetic order is undecided, since the lowest states are too close to rank with confidence. One of them has opposed spins and no net moment, and the values are for another.", "This is the lowest state found from six collinear starts. The list's distances and energies, per Eu, are from rougher runs with fewer k-points, on the structure relaxed from parallel spins. With the full k-points, and relaxed only where that promised a gain, the best other state lies 0.7 meV per Eu higher. In the rougher runs, an opposed order at +0.9 meV per Eu has a gap in r²SCAN that is 0.06 eV wider than parallel spins'. The list leaves out further states, from +0.9 up."]}}